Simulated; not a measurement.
{"formula": "MgCdTe2", "space_group": "I-42d", "property": "vacancy", "of": {"defect": "Te vacancy", "charge": 0}, "method": {"name": "r²SCAN+rVV10 supercell, relaxed in a fixed cell", "program": "dft", "known_error": "In 25 pure metals the vacancy's energy was 0.3 eV from the measured one on average and up to 1.1 eV off, and five vacancies other than O's in compounds with a gap were 0.2 to 1.1 eV too low; no alloy or metallic compound was checked, and of magnetic compounds only two oxides, whose O vacancies were 0.3 and 0.9 eV too high."}, "notes": ["It is in a supercell of 64 atoms that repeats every 12.9 Å.", "In the compound the chemical potential of Te is at most its element's, and wherever it is lower, the vacancy costs less by as much.", "Only the neutral defect was calculated, though in a crystal with a gap a charged one may cost less.", "The values leave out spin–orbit coupling.", "The remaining notes are on the crystal's structure and ground state.", "The gap in r²SCAN+rVV10 is typically 20 to 30% too narrow, by our tests.", "With spin–orbit coupling a gap in r²SCAN+rVV10 is usually too narrow, so it needn't be nearer the real one than the gap without."], "caution": "Some of these results are doubtful; see the notes after them.", "values": {"formation_energy_with_its_atom_put_in_its_element_eV": 3.19, "the_same_with_no_atom_moved_eV": 4.11, "element_as": "trigonal Te (space group P3_121)", "change_of_net_moment_muB": 0.0}, "structure": {"cell": {"a": 6.471, "c": 12.977}, "sites": [["Mg", "4a", 0, 0, 0], ["Cd", "4b", 0, 0, 0.5], ["Te", "8d", 0.2441, 0.25, 0.125]], "relaxed_in": "r²SCAN+rVV10", "starting_structure": "a calculated one from the Materials Project"}, "ground_state": {"method": "r²SCAN+rVV10", "program": "dft", "energy_above_hull_meV_per_atom": 3, "magnetic_order": "none"}, "notes_on_the_results": {"notes": ["The energy with no atom moved is rough, since it adds the gain by relaxing as found on the relaxation's coarser k-points.", "Relaxing moves the nearest atoms: 2 Mg by 0.25 Å outwards; 2 Cd by 0.86 Å inwards. The only distance that shortens by 0.4 Å or more, to under 3.6 Å, is Cd–Cd, from 4.58 to 2.88 Å.", "The crystal's gap in r²SCAN+rVV10 is 2.12 eV, and the vacancy leaves no level deep in it, and no free electrons or holes. Its filled levels lie in the valence band or near it, so any electrons that it frees lie that low, which doesn't rule out a deep donor.", "The final run's finer k-points raised the vacancy's energy by 0.09 eV, which is included. A learned potential (PET-OMat) gave DFT its first guess, and found no other low minimum by pushing the atoms around this vacancy. From the undistorted crystal, DFT reached the same energy."]}, "run_times": {"this_property": ["The learned potential PET-OMat, relaxations of a supercell with a vacancy (63 atoms, 1 defect position): 37 s on 16 vCPUs (Intel Xeon).", "r²SCAN+rVV10 relaxation in a fixed cell, 3 runs (4 k-points): from 47 s (64 atoms, 5 steps) to 85 s (63 atoms, 11 steps) on 16 vCPUs (AMD EPYC), summing to 3.2 min.", "r²SCAN+rVV10 single point, 6 runs (63 atoms): from 27 s (4 k-points) to 82 s (4 k-points, spin-polarised) on 16 vCPUs (AMD EPYC), summing to 5.8 min.", "r²SCAN+rVV10 single point, 2 runs (8 atoms): 9 s (32 k-points) and 13 s (128 k-points) on 4 vCPUs (AMD EPYC).", "Together these used 2.6 vCPU-hours.", "Its runs, timed or not, include those on the perfect crystal, but not any shared ones behind its element's energy."]}}